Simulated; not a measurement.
{"formula": "La3YN4", "space_group": "P2/c", "property": "band gap", "method": {"name": "HSE06, without phonons or spin–orbit coupling, but for the values that name the coupling", "program": "dft"}, "notes": ["In our tests on 16 gaps under 4 eV, HSE06 with the coupling was 0.2 eV narrower than measured on average, and it can be 1 eV narrower in an ionic crystal.", "Coordinates of k are in the reciprocal axes of the conventional cell."], "values": {"band_gap_eV": 0.86, "gap_type": "direct", "valence_top_at": "Γ", "conduction_bottom_at": "Γ", "least_direct_gap_eV": 0.86, "band_gap_with_spin_orbit_eV": 0.77}, "structure": {"cell": {"a": 6.376, "b": 7.37, "c": 6.369, "beta": 109.49}, "sites": [["La", "2e", 0, 0.1224, 0.25], ["La", "2e", 0, 0.6303, 0.25], ["La", "2f", 0.5, 0.3702, 0.25], ["Y", "2f", 0.5, 0.8762, 0.25], ["N", "4g", 0.2528, 0.361, 0.5099], ["N", "4g", 0.263, 0.1232, 0.9961]], "relaxed_in": "r²SCAN", "starting_structure": "a calculated one from the Alexandria database"}, "ground_state": {"method": "r²SCAN", "program": "dft", "energy_above_hull_meV_per_atom": 44, "band_gap_eV": 0.39, "magnetic_order": "none"}, "notes_on_the_results": {"notes": ["The conduction bands are as low at a point near k = (0.52, 0, −0.46), to within 0.01 eV.", "The gap with spin–orbit coupling is HSE06's, less the 0.09 eV that the coupling takes from the gap in r²SCAN on this structure."], "on_the_method": {"known_error": "In our tests on 27 semiconductors to which it gave under 1 eV, HSE06 missed the measured gap by 0.2 eV on average."}}, "run_times": {"this_property": ["HSE06 single point with band energies (16 atoms, 60 k-points, bands at 8 k-points): 50 s on 16 vCPUs (AMD EPYC).", "r²SCAN+SOC single point with band energies (16 atoms, 60 k-points, with a search for the band edges over many further k-points): 28 s on 16 vCPUs (AMD EPYC).", "Together these used 21 vCPU-minutes.", "Of these, the runs added for a study of the band edges with spin–orbit coupling (methods run: r²SCAN+SOC) used 7.5 vCPU-minutes.", "A calculation may also rest on runs that weren't added for it."]}}